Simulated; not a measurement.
{"formula": "Ba2CaCu2ZnO6", "space_group": "P4/mmm", "property": "magnetic ground state among collinear orders", "method": {"name": "r²SCAN", "program": "dft", "known_error": "On insulators without a U in our tests, it told rightly whether a magnet has a net moment or is an antiferromagnet in 124 of 135, missed measured ordered moments by 0.4 μB on average, and gave an order to 9 of 22 that really have none. Its competing phases and elements may have used any of our builds. Put on one zero, their energies agreed within 0.13 meV per atom in nine of ten, but about one magnetic run in fifty ended in another state."}, "notes": ["The moments are spins alone, and a site's is that within a sphere whose radius is about 0.4 of its atom's shortest bond."], "caution": "Some of these results are doubtful; see the notes after them.", "values": {"magnetic_order": "antiferromagnetic", "kind_of_order_is_decided_in_this_method": true, "net_moment_μB_per_formula_unit": 0.0, "site_moments_μB": {"Cu": [0.47, -0.47]}, "list_of_orders": [{"order": "the ground state's order (spins opposed in all of the Cu–Cu pairs at 2.98 Å, all at 3.86 Å and all at 9.50 Å)", "energy_meV_per_magnetic_atom": -38}, {"order": "spins opposed in all of the Cu–Cu pairs at 2.98 Å, all at 3.86 Å and none at 9.50 Å", "energy_meV_per_magnetic_atom": -38}, {"order": "spins opposed in none of the Cu–Cu pairs at 2.98 Å, all at 3.86 Å and all at 9.50 Å", "energy_meV_per_magnetic_atom": -34}, {"order": "spins opposed in none of the Cu–Cu pairs at 2.98 Å, all at 3.86 Å and none at 9.50 Å", "energy_meV_per_magnetic_atom": -34}, {"order": "parallel spins (0.1 μB on Cu)", "energy_meV_per_magnetic_atom": 0}]}, "structure": {"cell": {"a": 3.861, "c": 12.456}, "sites": [["Ba", "2g", 0, 0, 0.2785], ["Ca", "1a", 0, 0, 0], ["Cu", "2h", 0.5, 0.5, 0.1201], ["Zn", "1d", 0.5, 0.5, 0.5], ["O", "2h", 0.5, 0.5, 0.3599], ["O", "4i", 0, 0.5, 0.1251]], "relaxed_in": "r²SCAN", "starting_structure": "a calculated one from the Alexandria database"}, "ground_state": {"method": "r²SCAN", "program": "dft", "energy_above_hull_meV_per_atom": 59}, "notes_on_the_results": {"notes": ["By their coarse meshes of k-points, the list's energies can be several meV off.", "Spins are opposed in all of the Cu–Cu pairs at 2.99 Å and in all at 3.86 Å. The spins form (112) layers 1.3 Å apart, two up and two down. The pairs that O bridges at over 140° are Cu–O–Cu at 3.86 Å (176°), all opposed.", "This is the lowest state found from 15 collinear starts. The list's distances and energies, per Cu, are from rougher runs with fewer k-points, on the structure relaxed from parallel spins. With the two compared states relaxed and with the full k-points, this state lies 44 meV per Cu below the state without moments. In the list, the state at 0 is a metal.", "Without a U, the gap in r²SCAN of a compound with moments on an open d shell can be several times too narrow."]}}